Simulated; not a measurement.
{"series": "on several surfaces: first MgCp₂ binds at X–H and loses Cp as CpH; and in this step the grafted group loses Cp as CpH to another X–H", "what_changes": "the surface", "about": "These values are gathered from the members' own records, and the series may have further members that aren't given here. A pair of members is compared in the methods that have both. The methods disagree on it if two put it in opposite orders, each by more than any stated margin, and it's otherwise too close to tell if one is within that margin. Signs are counted likewise. A percentage is null where the mean size is within the margin. Agreement between methods doesn't show that they're right.", "quantities": [{"quantity": "the barrier from the lowest earlier minimum on the surface to the saddle, in eV", "methods_and_checks": [{"for": ["Si(100)-(2×1), with one OH and one H on each dimer, and every OH on the same side of the row", "α-cristobalite SiO₂(101) with 4.9 single silanols per nm²", "β-Si₃N₄(0001) with 6.0 NH₂ and 6.0 NH per nm²"], "about": "Plane-wave PAW DFT on slabs in VASP 6.6.1, with no zero-point terms. A learned potential proposed the structures, r²SCAN+rVV10 converged them, and any other method is a single point on those. This sort of step missed our check against measurements. Against 4 measured apparent activation energies, of silanes with silica's OH and of water with Al–CH₃, with zero-point terms added, r²SCAN+rVV10 was off by 0.27 eV on average (31% of their mean size), and too low in 2. On the same structures the error was 0.26 eV (30%) in HSE06-D3(BJ), 0.28 eV (33%) in rev-vdW-DF2, 0.48 eV (56%) in RPBE. Of 5 differences over 0.3 eV between those cases, r²SCAN+rVV10 had the right sign in 3, and was off by 0.45 eV (55%) on average. One reference was measured in supercritical CO₂, and one is our slope through two measured rates. No barrier of a metal precursor, or on a nitride, was checked. As a rough test of energies, one molecule's ligand exchanges in r²SCAN+rVV10 released this share of a whole cycle's measured heat, which includes the film's condensation: 72% for Al₂O₃. These checks, and any counts of repeated searches, are from calculations in our DFT code, another code. On our DFT code's structures for 81 cases, VASP's barriers and energies differed from that code's by a mean 0.016 eV in r²SCAN+rVV10 (1.4% of their mean size), by 0.009 eV or less in HSE06-D3(BJ) and RPBE (under 1%), and by 0.031 eV in rev-vdW-DF2 (3%). In the 38 quickest of 64 cases that were repeated whole, r²SCAN+rVV10's values differed by a median 0.013 eV (1%). But three of those searches ended with another path or site, and had values up to fourfold, or 1.5 eV, apart. RPBE has no dispersion term, so can put a state that dispersion binds, as it does a large adsorbed molecule, far too high. The methods' agreement is therefore also counted without it. A value “on a cluster” is a hybrid's on the slab, corrected to the named method on a cluster that is cut from it, and so isn't independent of that hybrid's."}, {"for": ["hydroxylated monoclinic HfO₂(-111), with 2.3 terminal OH and 2.3 bridging OH per nm²", "hydroxylated monoclinic HfO₂(001), with 7.6 bridging OH per nm²"], "about": "Plane-wave PAW DFT on slabs in VASP 6.6.1, with no zero-point terms. A learned potential proposed the structures, r²SCAN+rVV10 converged them, and any other method is a single point on those. This sort of step missed our check against measurements. Against 4 measured apparent activation energies, of silanes with silica's OH and of water with Al–CH₃, with zero-point terms added, r²SCAN+rVV10 was off by 0.27 eV on average (31% of their mean size), and too low in 2. On the same structures the error was 0.26 eV (30%) in HSE06-D3(BJ), 0.28 eV (33%) in rev-vdW-DF2, 0.48 eV (56%) in RPBE. Of 5 differences over 0.3 eV between those cases, r²SCAN+rVV10 had the right sign in 3, and was off by 0.45 eV (55%) on average. One reference was measured in supercritical CO₂, and one is our slope through two measured rates. No barrier of a metal precursor, or on a nitride, was checked. As a rough test of energies, one molecule's ligand exchanges in r²SCAN+rVV10 released this share of a whole cycle's measured heat, which includes the film's condensation: 72% for Al₂O₃. These checks, and any counts of repeated searches, are from calculations in our DFT code, another code. On our DFT code's structures for 81 cases, VASP's barriers and energies differed from that code's by a mean 0.016 eV in r²SCAN+rVV10 (1.4% of their mean size), by 0.009 eV or less in HSE06-D3(BJ) and RPBE (under 1%), and by 0.031 eV in rev-vdW-DF2 (3%). In the 38 quickest of 64 cases that were repeated whole, r²SCAN+rVV10's values differed by a median 0.013 eV (1%). But three of those searches ended with another path or site, and had values up to fourfold, or 1.5 eV, apart. RPBE has no dispersion term, so can put a state that dispersion binds, as it does a large adsorbed molecule, far too high. The methods' agreement is therefore also counted without it."}], "members": [{"member": "Si(100)-(2×1), with one OH and one H on each dimer, and every OH on the same side of the row", "r²SCAN+rVV10": 0.77, "HSE06-D3(BJ)": 0.84, "rev-vdW-DF2": 0.67, "RPBE": 0.71, "ωB97M-V on a cluster": 0.97}, {"member": "hydroxylated monoclinic HfO₂(-111), with 2.3 terminal OH and 2.3 bridging OH per nm²", "r²SCAN+rVV10": 1.25, "HSE06-D3(BJ)": 1.41, "rev-vdW-DF2": 1.05, "RPBE": 0.94}, {"member": "hydroxylated monoclinic HfO₂(001), with 7.6 bridging OH per nm²", "note": "Its own record lists a doubt. Its largest rise ends at a product far above its lowest.", "r²SCAN+rVV10": 1.38, "HSE06-D3(BJ)": 1.45, "rev-vdW-DF2": 1.21, "RPBE": 1.19}, {"member": "α-cristobalite SiO₂(101) with 4.9 single silanols per nm²", "note": "Its own record lists a doubt. Its step draws two distant sites together, and its energies may be far lower at a closer pair.", "r²SCAN+rVV10": 0.29, "HSE06-D3(BJ)": 0.36, "rev-vdW-DF2": 0.23, "RPBE": 0.52, "ωB97M-V on a cluster": 0.43}, {"member": "β-Si₃N₄(0001) with 6.0 NH₂ and 6.0 NH per nm²", "r²SCAN+rVV10": 1.52, "HSE06-D3(BJ)": 1.61, "rev-vdW-DF2": 1.39, "RPBE": 1.27, "ωB97M-V on a cluster": 1.67}], "agreement": {"margin": 0.03, "all methods but RPBE and ωB97M-V on a cluster": {"on_each_member's_sign": {"agree": 5, "disagree": 0}, "on_each_pair's_order": {"agree": 10, "disagree": 0}}, "all methods": {"on_each_member's_sign": {"agree": 5, "disagree": 0}, "on_each_pair's_order": {"agree": 10, "disagree": 0}}, "HSE06-D3(BJ) against r²SCAN+rVV10": {"on_each_member's_sign": {"agree": 5, "disagree": 0}, "on_each_pair's_order": {"agree": 10, "disagree": 0}, "mean_difference": 0.092, "mean_absolute_difference_as_percent_of_the_mean_size": 8.8, "mean_absolute_difference_in_changes_between_members_as_percent_of_their_mean_size": 6.5}, "rev-vdW-DF2 against r²SCAN+rVV10": {"on_each_member's_sign": {"agree": 5, "disagree": 0}, "on_each_pair's_order": {"agree": 10, "disagree": 0}, "mean_difference": -0.132, "mean_absolute_difference_as_percent_of_the_mean_size": 12.7, "mean_absolute_difference_in_changes_between_members_as_percent_of_their_mean_size": 11.4}, "RPBE against r²SCAN+rVV10": {"on_each_member's_sign": {"agree": 5, "disagree": 0}, "on_each_pair's_order": {"agree": 10, "disagree": 0}, "mean_difference": -0.116, "mean_absolute_difference_as_percent_of_the_mean_size": 20.0, "mean_absolute_difference_in_changes_between_members_as_percent_of_their_mean_size": 41.4}, "ωB97M-V on a cluster against r²SCAN+rVV10": {"on_each_member's_sign": {"agree": 3, "disagree": 0}, "on_each_pair's_order": {"agree": 3, "disagree": 0}, "mean_difference": 0.163, "mean_absolute_difference_as_percent_of_the_mean_size": 19.0, "mean_absolute_difference_in_changes_between_members_as_percent_of_their_mean_size": 4.9}}}, {"quantity": "the largest rise on the whole way from the reactants to the products, any desorption included, in eV", "methods_and_checks": [{"for": ["Si(100)-(2×1), with one OH and one H on each dimer, and every OH on the same side of the row", "α-cristobalite SiO₂(101) with 4.9 single silanols per nm²", "β-Si₃N₄(0001) with 6.0 NH₂ and 6.0 NH per nm²"], "about": "Plane-wave PAW DFT on slabs in VASP 6.6.1, with no zero-point terms. A learned potential proposed the structures, r²SCAN+rVV10 converged them, and any other method is a single point on those. This sort of step missed our check against measurements. Against 4 measured apparent activation energies, of silanes with silica's OH and of water with Al–CH₃, with zero-point terms added, r²SCAN+rVV10 was off by 0.27 eV on average (31% of their mean size), and too low in 2. On the same structures the error was 0.26 eV (30%) in HSE06-D3(BJ), 0.28 eV (33%) in rev-vdW-DF2, 0.48 eV (56%) in RPBE. Of 5 differences over 0.3 eV between those cases, r²SCAN+rVV10 had the right sign in 3, and was off by 0.45 eV (55%) on average. One reference was measured in supercritical CO₂, and one is our slope through two measured rates. No barrier of a metal precursor, or on a nitride, was checked. As a rough test of energies, one molecule's ligand exchanges in r²SCAN+rVV10 released this share of a whole cycle's measured heat, which includes the film's condensation: 72% for Al₂O₃. These checks, and any counts of repeated searches, are from calculations in our DFT code, another code. On our DFT code's structures for 81 cases, VASP's barriers and energies differed from that code's by a mean 0.016 eV in r²SCAN+rVV10 (1.4% of their mean size), by 0.009 eV or less in HSE06-D3(BJ) and RPBE (under 1%), and by 0.031 eV in rev-vdW-DF2 (3%). In the 38 quickest of 64 cases that were repeated whole, r²SCAN+rVV10's values differed by a median 0.013 eV (1%). But three of those searches ended with another path or site, and had values up to fourfold, or 1.5 eV, apart. RPBE has no dispersion term, so can put a state that dispersion binds, as it does a large adsorbed molecule, far too high. The methods' agreement is therefore also counted without it. A value “on a cluster” is a hybrid's on the slab, corrected to the named method on a cluster that is cut from it, and so isn't independent of that hybrid's."}, {"for": ["hydroxylated monoclinic HfO₂(-111), with 2.3 terminal OH and 2.3 bridging OH per nm²", "hydroxylated monoclinic HfO₂(001), with 7.6 bridging OH per nm²"], "about": "Plane-wave PAW DFT on slabs in VASP 6.6.1, with no zero-point terms. A learned potential proposed the structures, r²SCAN+rVV10 converged them, and any other method is a single point on those. This sort of step missed our check against measurements. Against 4 measured apparent activation energies, of silanes with silica's OH and of water with Al–CH₃, with zero-point terms added, r²SCAN+rVV10 was off by 0.27 eV on average (31% of their mean size), and too low in 2. On the same structures the error was 0.26 eV (30%) in HSE06-D3(BJ), 0.28 eV (33%) in rev-vdW-DF2, 0.48 eV (56%) in RPBE. Of 5 differences over 0.3 eV between those cases, r²SCAN+rVV10 had the right sign in 3, and was off by 0.45 eV (55%) on average. One reference was measured in supercritical CO₂, and one is our slope through two measured rates. No barrier of a metal precursor, or on a nitride, was checked. As a rough test of energies, one molecule's ligand exchanges in r²SCAN+rVV10 released this share of a whole cycle's measured heat, which includes the film's condensation: 72% for Al₂O₃. These checks, and any counts of repeated searches, are from calculations in our DFT code, another code. On our DFT code's structures for 81 cases, VASP's barriers and energies differed from that code's by a mean 0.016 eV in r²SCAN+rVV10 (1.4% of their mean size), by 0.009 eV or less in HSE06-D3(BJ) and RPBE (under 1%), and by 0.031 eV in rev-vdW-DF2 (3%). In the 38 quickest of 64 cases that were repeated whole, r²SCAN+rVV10's values differed by a median 0.013 eV (1%). But three of those searches ended with another path or site, and had values up to fourfold, or 1.5 eV, apart. RPBE has no dispersion term, so can put a state that dispersion binds, as it does a large adsorbed molecule, far too high. The methods' agreement is therefore also counted without it."}], "members": [{"member": "Si(100)-(2×1), with one OH and one H on each dimer, and every OH on the same side of the row", "r²SCAN+rVV10": 1.79, "HSE06-D3(BJ)": 1.77, "rev-vdW-DF2": 1.61, "RPBE": 1.12, "ωB97M-V on a cluster": 1.76}, {"member": "hydroxylated monoclinic HfO₂(-111), with 2.3 terminal OH and 2.3 bridging OH per nm²", "r²SCAN+rVV10": 2.54, "HSE06-D3(BJ)": 2.7, "rev-vdW-DF2": 2.18, "RPBE": 1.39}, {"member": "hydroxylated monoclinic HfO₂(001), with 7.6 bridging OH per nm²", "note": "Its own record lists a doubt. Its largest rise ends at a product far above its lowest.", "r²SCAN+rVV10": 2.5, "HSE06-D3(BJ)": 2.55, "rev-vdW-DF2": 2.21, "RPBE": 1.55}, {"member": "α-cristobalite SiO₂(101) with 4.9 single silanols per nm²", "note": "Its own record lists a doubt. Its step draws two distant sites together, and its energies may be far lower at a closer pair.", "r²SCAN+rVV10": 0.94, "HSE06-D3(BJ)": 0.92, "rev-vdW-DF2": 0.85, "RPBE": 0.52, "ωB97M-V on a cluster": 0.93}, {"member": "β-Si₃N₄(0001) with 6.0 NH₂ and 6.0 NH per nm²", "r²SCAN+rVV10": 1.9, "HSE06-D3(BJ)": 1.94, "rev-vdW-DF2": 1.63, "RPBE": 1.27, "ωB97M-V on a cluster": 1.85}], "agreement": {"margin": 0.03, "all methods but RPBE and ωB97M-V on a cluster": {"on_each_member's_sign": {"agree": 5, "disagree": 0}, "on_each_pair's_order": {"agree": 8, "disagree": 0, "too_close_to_tell": 2}}, "all methods": {"on_each_member's_sign": {"agree": 5, "disagree": 0}, "on_each_pair's_order": {"agree": 8, "disagree": 1, "too_close_to_tell": 1}}, "HSE06-D3(BJ) against r²SCAN+rVV10": {"on_each_member's_sign": {"agree": 5, "disagree": 0}, "on_each_pair's_order": {"agree": 10, "disagree": 0}, "mean_difference": 0.042, "mean_absolute_difference_as_percent_of_the_mean_size": 3.0, "mean_absolute_difference_in_changes_between_members_as_percent_of_their_mean_size": 11.0}, "rev-vdW-DF2 against r²SCAN+rVV10": {"on_each_member's_sign": {"agree": 5, "disagree": 0}, "on_each_pair's_order": {"agree": 8, "disagree": 0, "too_close_to_tell": 2}, "mean_difference": -0.238, "mean_absolute_difference_as_percent_of_the_mean_size": 12.3, "mean_absolute_difference_in_changes_between_members_as_percent_of_their_mean_size": 16.6}, "RPBE against r²SCAN+rVV10": {"on_each_member's_sign": {"agree": 5, "disagree": 0}, "on_each_pair's_order": {"agree": 9, "disagree": 1}, "mean_difference": -0.764, "mean_absolute_difference_as_percent_of_the_mean_size": 39.5, "mean_absolute_difference_in_changes_between_members_as_percent_of_their_mean_size": 45.5}, "ωB97M-V on a cluster against r²SCAN+rVV10": {"on_each_member's_sign": {"agree": 3, "disagree": 0}, "on_each_pair's_order": {"agree": 3, "disagree": 0}, "mean_difference": -0.03, "mean_absolute_difference_as_percent_of_the_mean_size": 1.9, "mean_absolute_difference_in_changes_between_members_as_percent_of_their_mean_size": 4.2}}}, {"quantity": "the reaction energy, in eV", "methods_and_checks": [{"for": ["Si(100)-(2×1), with one OH and one H on each dimer, and every OH on the same side of the row", "α-cristobalite SiO₂(101) with 4.9 single silanols per nm²", "β-Si₃N₄(0001) with 6.0 NH₂ and 6.0 NH per nm²"], "about": "Plane-wave PAW DFT on slabs in VASP 6.6.1, with no zero-point terms. A learned potential proposed the structures, r²SCAN+rVV10 converged them, and any other method is a single point on those. This sort of step missed our check against measurements. Against 4 measured apparent activation energies, of silanes with silica's OH and of water with Al–CH₃, with zero-point terms added, r²SCAN+rVV10 was off by 0.27 eV on average (31% of their mean size), and too low in 2. On the same structures the error was 0.26 eV (30%) in HSE06-D3(BJ), 0.28 eV (33%) in rev-vdW-DF2, 0.48 eV (56%) in RPBE. Of 5 differences over 0.3 eV between those cases, r²SCAN+rVV10 had the right sign in 3, and was off by 0.45 eV (55%) on average. One reference was measured in supercritical CO₂, and one is our slope through two measured rates. No barrier of a metal precursor, or on a nitride, was checked. As a rough test of energies, one molecule's ligand exchanges in r²SCAN+rVV10 released this share of a whole cycle's measured heat, which includes the film's condensation: 72% for Al₂O₃. These checks, and any counts of repeated searches, are from calculations in our DFT code, another code. On our DFT code's structures for 81 cases, VASP's barriers and energies differed from that code's by a mean 0.016 eV in r²SCAN+rVV10 (1.4% of their mean size), by 0.009 eV or less in HSE06-D3(BJ) and RPBE (under 1%), and by 0.031 eV in rev-vdW-DF2 (3%). In the 38 quickest of 64 cases that were repeated whole, r²SCAN+rVV10's values differed by a median 0.013 eV (1%). But three of those searches ended with another path or site, and had values up to fourfold, or 1.5 eV, apart. RPBE has no dispersion term, so can put a state that dispersion binds, as it does a large adsorbed molecule, far too high. The methods' agreement is therefore also counted without it. A value “on a cluster” is a hybrid's on the slab, corrected to the named method on a cluster that is cut from it, and so isn't independent of that hybrid's."}, {"for": ["hydroxylated monoclinic HfO₂(-111), with 2.3 terminal OH and 2.3 bridging OH per nm²", "hydroxylated monoclinic HfO₂(001), with 7.6 bridging OH per nm²"], "about": "Plane-wave PAW DFT on slabs in VASP 6.6.1, with no zero-point terms. A learned potential proposed the structures, r²SCAN+rVV10 converged them, and any other method is a single point on those. This sort of step missed our check against measurements. Against 4 measured apparent activation energies, of silanes with silica's OH and of water with Al–CH₃, with zero-point terms added, r²SCAN+rVV10 was off by 0.27 eV on average (31% of their mean size), and too low in 2. On the same structures the error was 0.26 eV (30%) in HSE06-D3(BJ), 0.28 eV (33%) in rev-vdW-DF2, 0.48 eV (56%) in RPBE. Of 5 differences over 0.3 eV between those cases, r²SCAN+rVV10 had the right sign in 3, and was off by 0.45 eV (55%) on average. One reference was measured in supercritical CO₂, and one is our slope through two measured rates. No barrier of a metal precursor, or on a nitride, was checked. As a rough test of energies, one molecule's ligand exchanges in r²SCAN+rVV10 released this share of a whole cycle's measured heat, which includes the film's condensation: 72% for Al₂O₃. These checks, and any counts of repeated searches, are from calculations in our DFT code, another code. On our DFT code's structures for 81 cases, VASP's barriers and energies differed from that code's by a mean 0.016 eV in r²SCAN+rVV10 (1.4% of their mean size), by 0.009 eV or less in HSE06-D3(BJ) and RPBE (under 1%), and by 0.031 eV in rev-vdW-DF2 (3%). In the 38 quickest of 64 cases that were repeated whole, r²SCAN+rVV10's values differed by a median 0.013 eV (1%). But three of those searches ended with another path or site, and had values up to fourfold, or 1.5 eV, apart. RPBE has no dispersion term, so can put a state that dispersion binds, as it does a large adsorbed molecule, far too high. The methods' agreement is therefore also counted without it."}], "members": [{"member": "Si(100)-(2×1), with one OH and one H on each dimer, and every OH on the same side of the row", "r²SCAN+rVV10": 1.79, "HSE06-D3(BJ)": 1.77, "rev-vdW-DF2": 1.61, "RPBE": 1.12, "ωB97M-V on a cluster": 1.76}, {"member": "hydroxylated monoclinic HfO₂(-111), with 2.3 terminal OH and 2.3 bridging OH per nm²", "r²SCAN+rVV10": 2.54, "HSE06-D3(BJ)": 2.7, "rev-vdW-DF2": 2.18, "RPBE": 1.39}, {"member": "hydroxylated monoclinic HfO₂(001), with 7.6 bridging OH per nm²", "note": "Its own record lists a doubt. Its largest rise ends at a product far above its lowest.", "r²SCAN+rVV10": 1.65, "HSE06-D3(BJ)": 1.62, "rev-vdW-DF2": 1.3, "RPBE": 0.25}, {"member": "α-cristobalite SiO₂(101) with 4.9 single silanols per nm²", "note": "Its own record lists a doubt. Its step draws two distant sites together, and its energies may be far lower at a closer pair.", "r²SCAN+rVV10": 0.83, "HSE06-D3(BJ)": 0.83, "rev-vdW-DF2": 0.67, "RPBE": 0.3, "ωB97M-V on a cluster": 0.73}, {"member": "β-Si₃N₄(0001) with 6.0 NH₂ and 6.0 NH per nm²", "r²SCAN+rVV10": 1.9, "HSE06-D3(BJ)": 1.94, "rev-vdW-DF2": 1.63, "RPBE": 0.84, "ωB97M-V on a cluster": 1.85}], "agreement": {"margin": 0.03, "all methods but RPBE and ωB97M-V on a cluster": {"on_each_member's_sign": {"agree": 5, "disagree": 0}, "on_each_pair's_order": {"agree": 9, "disagree": 0, "too_close_to_tell": 1}}, "all methods": {"on_each_member's_sign": {"agree": 5, "disagree": 0}, "on_each_pair's_order": {"agree": 8, "disagree": 2}}, "HSE06-D3(BJ) against r²SCAN+rVV10": {"on_each_member's_sign": {"agree": 5, "disagree": 0}, "on_each_pair's_order": {"agree": 10, "disagree": 0}, "mean_difference": 0.03, "mean_absolute_difference_as_percent_of_the_mean_size": 2.9, "mean_absolute_difference_in_changes_between_members_as_percent_of_their_mean_size": 12.0}, "rev-vdW-DF2 against r²SCAN+rVV10": {"on_each_member's_sign": {"agree": 5, "disagree": 0}, "on_each_pair's_order": {"agree": 9, "disagree": 0, "too_close_to_tell": 1}, "mean_difference": -0.264, "mean_absolute_difference_as_percent_of_the_mean_size": 15.2, "mean_absolute_difference_in_changes_between_members_as_percent_of_their_mean_size": 15.5}, "RPBE against r²SCAN+rVV10": {"on_each_member's_sign": {"agree": 5, "disagree": 0}, "on_each_pair's_order": {"agree": 8, "disagree": 2}, "mean_difference": -0.962, "mean_absolute_difference_as_percent_of_the_mean_size": 55.2, "mean_absolute_difference_in_changes_between_members_as_percent_of_their_mean_size": 60.5}, "ωB97M-V on a cluster against r²SCAN+rVV10": {"on_each_member's_sign": {"agree": 3, "disagree": 0}, "on_each_pair's_order": {"agree": 3, "disagree": 0}, "mean_difference": -0.06, "mean_absolute_difference_as_percent_of_the_mean_size": 4.0, "mean_absolute_difference_in_changes_between_members_as_percent_of_their_mean_size": 6.5}}}]}